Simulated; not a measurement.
{"formula": "Sr6Al7O16F", "space_group": "I-42d", "property": "point defect", "of": {"defect": "interstitial H"}, "method": {"name": "r²SCAN supercell at one k-point, searched from several starting structures in PBEsol, corrected for its size, and set against HSE06's band edges", "program": "VASP 6.6.1, with our DFT code for the band edges and the permittivity, and pydefect 0.10.1 for the correction", "known_error": "Hydrogen's levels were 0.07 eV from measured ones on average in eight semiconductors, though in wide gaps it came out deep where a shallow state is also seen; formation energies were 0.5 eV off for Schottky and Frenkel pairs, nearly all in halides, and a like calculation of neutral oxygen vacancies was 0.8 eV off."}, "notes": ["Charges from +1 to −1 were calculated, in a supercell of 60 atoms whose images lie 10.7 Å apart. There, at one mean-value k-point, away from Γ, VASP relaxed ten defect structures with PBEsol, and then, with r²SCAN, the best at each charge that the defect held. A relaxation stops, often at its first step in the second functional, once it is predicted to gain under 4 meV more in the first or 8 meV in the second, and that gain is counted. One that runs out of steps may have up to 50 meV left. The size correction (after Kumagai and Oba) uses a static permittivity of 9.0 to 9.4 by axis.", "Only its likeliest places were calculated, so a lower one may have been missed. Only the nearest neighbours are listed, so longer bonds may be left out. HSE06 often makes so wide a gap too narrow, by a few tenths of an eV or, in the widest, by over 2 eV, so levels may lie further from one edge or both than is given, and one just inside the true gap may be missed. The edges' error also passes into the formation energies of charged states, and of those with a shallow or localised carrier.", "The remaining notes are on the crystal's structure and ground state.", "The gap in r²SCAN is typically 20 to 30% too narrow, by our tests."], "values": {"host_band_gap_eV": 5.26, "stable_charges": [1, -1], "transition_levels": [{"charges": "+1/-1", "above_valence_band_eV": 3.67, "below_conduction_band_eV": 1.59}], "formation_energy_with_fermi_level_at_valence_band_top_eV": {"+1": -2.17, "-1": 5.17}, "formation_energy_with_fermi_level_in_mid_gap_eV": 0.47, "growth_for_these_energies": {"favours_the_defect": "most", "chemical_potentials_from_elements_at_0_K_eV": {"H": -0.71}, "in_equilibrium_with": ["H₂ gas at 1000 K and 1 bar"]}}, "structure": {"cell": {"a": 12.376, "c": 12.187}, "sites": [["Sr", "8c", 0, 0, 0.2993], ["Sr", "8d", 0.1057, 0.25, 0.125], ["Sr", "8d", 0.6403, 0.25, 0.125], ["Al", "4a", 0, 0, 0], ["Al", "8d", 0.3731, 0.25, 0.125], ["Al", "16e", 0.0163, 0.7301, 0.392], ["O", "16e", 0.0378, 0.2021, 0.7262], ["O", "16e", 0.048, 0.6021, 0.3373], ["O", "16e", 0.0669, 0.1907, 0.3119], ["O", "16e", 0.1474, 0.7153, 0.8309], ["F", "4b", 0, 0, 0.5]], "relaxed_in": "r²SCAN", "starting_structure": "a guess, made by putting other elements into another crystal's structure, and relaxing or resizing it with learned potentials"}, "ground_state": {"method": "r²SCAN", "program": "our DFT code", "energy_above_hull_meV_per_atom": 1, "magnetic_order": "none"}, "notes_on_the_results": {"notes": ["Aligned by the mean electrostatic potential, HSE06's valence-band top lies 0.79 eV below r²SCAN's, and its conduction-band bottom 0.30 eV above r²SCAN's, whose gap is 4.17 eV with the supercell's settings. Unless it is said below, a deep level stays put while those edges move, so its depth changes by that edge's shift.", "The level (+1/−1) takes more than one electron at once (negative U), and there the charge 0 lies 1.50 eV higher by a hydrogen-like estimate.", "At a charge of +1, it has 1 O at 1.07 Å. At a charge of −1, it has 2 Sr at 2.61 to 2.64 Å.", "H₂ is taken as no richer than at 1000 K and 1 bar, and all else is at 0 K. Steam and hydrogen's other gaseous compounds are counted only as solids at 0 K, so in a crystal that hydrogen reduces easily the true formation energy is higher. With the Fermi level less than 2.17 eV above the valence-band top, or less than 0.09 eV below the conduction-band bottom, its energy is below zero, so it would form until it had pushed the Fermi level back."]}, "run_times": {"this_property": ["Our DFT code, r²SCAN single point (60 atoms, 16 k-points): 46 s on 4 vCPUs (Intel Xeon).", "Our DFT code, HSE06 single point (60 atoms, 2×2×2 k-mesh): 3.4 min on 32 vCPUs (Intel Xeon).", "Our DFT code, r²SCAN single point with band energies (60 atoms, 3×3×3 k-mesh, bands at 4 k-points): 20 s on 16 vCPUs (Intel Xeon).", "Our DFT code, r²SCAN DFPT Γ-point phonons, permittivity and Born charges with their ground state (60 atoms, 16 k-points, further k-points of its own for the field's response): 4.0 min on 16 vCPUs (Intel Xeon).", "pydefect, finite-size charge corrections, 10 runs: 2 to 4 s each on 4 vCPUs (AMD EPYC), summing to 31 s.", "Its runs, timed or not, include those on the perfect crystal, and any on an element, but not those behind its hull of competing phases."]}}